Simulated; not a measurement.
{"formula": "La4RuIr2", "space_group": "C2/m", "property": "optical response and colour of a metal", "method": {"name": "r²SCAN", "program": "dft", "known_error": "In our tests on 21 metals, its reflectance near 633 nm missed the measured one by 4 percentage points in the median, but by 19 to 28 in copper, TiN and AuAl₂, and in an earlier test by 38 in VN."}, "notes": ["The spectrum is that of independent particles, without local fields or spin–orbit coupling. The free electrons' damping isn't calculated, but taken as 0.1 eV. The transitions between bands are smeared by 0.1 eV, and their lifetimes, which would smooth peaks and dips, are left out.", "A reflectance is a flat surface's at normal incidence, and the colour is that of its mirror reflection in daylight. They and ε are means over polarisations. The film is free-standing and has that mean ε, and the sunlight is AM1.5G. The sphere is far smaller than the wavelength, and a value for a range is a mean over photon energy.", "r²SCAN misplaces the f levels of La, so the transitions from or to them are unreliable.", "The lowest plasmon is taken as the first energy at which ε₁ rises through zero with an ε₂ under 2, or under 5 if that zero is sharp. The strongest peak of energy loss can lie far higher. Over 8 eV ε₁ often grazes zero, so the plasmon can be many eV wide, and another zero could have counted. Its energy hasn't been tested against measurement."], "values": {"unscreened_plasma_energy_of_free_electrons_eV": 2.86, "least_unscreened_plasma_energy_over_polarisations_eV": 2.47, "polarisation_of_plasmon_and_onset": "in the direction in which the crystal conducts best", "lowest_plasmon_eV": 12.27, "interband_onset_eV": null, "reflectance_percent": {"450 nm": 53, "550 nm": 51, "633 nm": 54, "650 nm": 54}, "permittivity_at_633_nm": {"ε1": 4.2, "ε2": 24}, "interband_ε2": {"0.5 eV": 38, "0.75 eV": 29, "1 eV": 28, "1.25 eV": 27, "1.5 eV": 28, "2 eV": 23, "3 eV": 18, "5 eV": 9.3}, "colour_CIELAB": {"L*": 77, "a*": 2, "b*": -1, "C*": 2}, "sunlight_absorbed_by_an_opaque_piece_percent": 46, "daylight_through_a_10_nm_film_percent": 21, "width_of_hyperbolic_range_eV": 0.0, "absorption_of_a_small_sphere_in_water_um2_per_um3": {"400 to 700 nm": 11, "700 to 1350 nm": 4.3}, "mean_interband_ε2_from_800_to_2500_nm": 29}, "structure": {"cell": {"a": 11.577, "b": 4.368, "c": 8.941, "beta": 127.84}, "sites": [["La", "4i", 0.0823, 0, 0.3798], ["La", "4i", 0.3109, 0, 0.9115], ["Ru", "2a", 0, 0, 0], ["Ir", "4i", 0.343, 0, 0.3556]], "relaxed_in": "r²SCAN", "starting_structure": "a calculated one from the Alexandria database"}, "ground_state": {"method": "r²SCAN", "program": "dft", "energy_above_hull_meV_per_atom": 19, "magnetic_order": "none"}, "notes_on_the_results": {"notes": ["The free electrons' plasma energy is 2.86 eV (3.4 along b, 2.7 nearly perpendicular to the ab plane and 2.5 at 4° from a). The plasmon is given for light polarised in the direction in which the crystal conducts best. That polarisation's ε₁ first rises through zero at 0.87 eV, but with an ε₂ of 25 that is too damped to count as a plasmon. The lowest zero that is sharp, or has little loss, is the plasmon at 12.27 eV.", "For light polarised in the direction in which the crystal conducts best, the ε₂ of the transitions between bands is already over 1 at 0.3 eV, the lowest energy that is looked at, so no onset is given. A clear window, in which it stays under 1 just above the plasmon, is looked for only where the plasmon lies under 5 eV.", "At 633 nm, by axis, ε is −2.5 + 28i nearly perpendicular to the bc plane, 5.3 + 24i along b and 9.9 + 20i at 6° from c. Depending on the polarisation, the reflectance runs from 48 to 61%, a contrast of 12 points by the unrounded values.", "The absorption of a small sphere of it in water has no strong, clear peak between 0.5 and 5 eV, but rises to 57 μm² per μm³ by 5 eV. The sphere's plasmon needs ε₁ near −3.5 and a small ε₂.", "From 1.87 eV to 3.78 eV, ε₁ is negative for one polarisation and positive for another, and that is the widest of several such stretches. But to count as hyperbolic it has to be larger in size than ε₂ in both, and no such range is 0.05 eV wide. Within that stretch it comes nearest at 3.01 eV, where ε is −4.5 + 16i at 51° from a and 5.5 + 20i at 14° from c."]}, "run_times": {"this_property": ["r²SCAN single point with independent-particle optics (7 atoms, 375 k-points, 161 bands, k·p interpolation between the k-points): 4.9 min on 4 vCPUs (Intel Xeon)."]}}